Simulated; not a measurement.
{"series": "H replaced by X (6.1 per nm², or 1/2 for each (1×1) cell of the unreconstructed face), on 4H-SiC(0001), with one H on each top Si atom", "what_changes": "the halogen X", "about": "These values are gathered from the members' own records, and the series may have further members that aren't given here. A pair of members is compared in the methods that have both. The methods disagree on it if two put it in opposite orders, each by more than any stated margin, and it's otherwise too close to tell if one is within that margin. Signs are counted likewise. A percentage is null where the mean size is within the margin. Agreement between methods doesn't show that they're right.", "quantities": [{"quantity": "the mean energy of H(surface) + HX(g) → X(surface) + H₂(g), in eV", "methods_and_checks": ["r²SCAN+rVV10, on the lowest structures that a search on learned potentials and DFT's relaxations found. A mean or a change counts from the starting surface. RPBE, rev-vdW-DF2 and HSE06 are single points on the r²SCAN+rVV10 structures and lattice, and of those only rev-vdW-DF2 has dispersion. The cell keeps the untreated lattice, so a modified layer can be strained. Energies have no zero-point, thermal or spin–orbit terms, and none is a barrier. Against measurements, r²SCAN+rVV10 overbound atoms on metals by a mean 12% of their bonds (28% for halogens), where RPBE erred by 5%, and its shifts of levels were off by 38%. Both missed our marks. No binding energy was checked on a semiconductor."], "members": [{"member": "F", "note": "The added atoms lie on the surface, and break none of its back bonds.", "r²SCAN+rVV10": -1.38, "RPBE": -1.09, "rev-vdW-DF2": -1.26, "HSE06": -1.14}, {"member": "Cl", "note": "The added atoms lie on the surface, and break none of its back bonds.", "r²SCAN+rVV10": -0.87, "RPBE": -0.46, "rev-vdW-DF2": -0.82, "HSE06": -0.59}, {"member": "Br", "note": "The added atoms lie on the surface, and break none of its back bonds.", "r²SCAN+rVV10": -0.74, "RPBE": -0.29, "rev-vdW-DF2": -0.71, "HSE06": -0.45}, {"member": "I", "note": "The added atoms lie on the surface, and break none of its back bonds.", "r²SCAN+rVV10": -0.43, "RPBE": 0.08, "rev-vdW-DF2": -0.43, "HSE06": -0.12}], "agreement": {"margin": 0.03, "all methods": {"on_each_member's_sign": {"agree": 3, "disagree": 1}, "on_each_pair's_order": {"agree": 6, "disagree": 0}}, "RPBE against r²SCAN+rVV10": {"on_each_member's_sign": {"agree": 3, "disagree": 1}, "on_each_pair's_order": {"agree": 6, "disagree": 0}, "mean_difference": 0.415, "mean_absolute_difference_as_percent_of_the_mean_size": 48.5, "mean_absolute_difference_in_changes_between_members_as_percent_of_their_mean_size": 23.5}, "rev-vdW-DF2 against r²SCAN+rVV10": {"on_each_member's_sign": {"agree": 4, "disagree": 0}, "on_each_pair's_order": {"agree": 6, "disagree": 0}, "mean_difference": 0.05, "mean_absolute_difference_as_percent_of_the_mean_size": 5.8, "mean_absolute_difference_in_changes_between_members_as_percent_of_their_mean_size": 12.8}, "HSE06 against r²SCAN+rVV10": {"on_each_member's_sign": {"agree": 4, "disagree": 0}, "on_each_pair's_order": {"agree": 6, "disagree": 0}, "mean_difference": 0.28, "mean_absolute_difference_as_percent_of_the_mean_size": 32.7, "mean_absolute_difference_in_changes_between_members_as_percent_of_their_mean_size": 7.4}}}, {"quantity": "the rise of the vacuum level over the slab's inside, in eV", "methods_and_checks": ["r²SCAN+rVV10, on the lowest structures that a search on learned potentials and DFT's relaxations found. A mean or a change counts from the starting surface. RPBE, rev-vdW-DF2 and HSE06 are single points on the r²SCAN+rVV10 structures and lattice, and of those only rev-vdW-DF2 has dispersion. The cell keeps the untreated lattice, so a modified layer can be strained. Energies have no zero-point, thermal or spin–orbit terms, and none is a barrier. Against measurements, r²SCAN+rVV10 overbound atoms on metals by a mean 12% of their bonds (28% for halogens), where RPBE erred by 5%, and its shifts of levels were off by 38%. Both missed our marks. No binding energy was checked on a semiconductor."], "members": [{"member": "F", "r²SCAN+rVV10": 1.13, "RPBE": 1.08, "rev-vdW-DF2": 1.1, "HSE06": 1.23}, {"member": "Cl", "r²SCAN+rVV10": 0.64, "RPBE": 0.59, "rev-vdW-DF2": 0.6, "HSE06": 0.71}, {"member": "Br", "r²SCAN+rVV10": 0.48, "RPBE": 0.39, "rev-vdW-DF2": 0.41, "HSE06": 0.53}, {"member": "I", "r²SCAN+rVV10": 0.28, "RPBE": 0.18, "rev-vdW-DF2": 0.2, "HSE06": 0.32}], "agreement": {"margin": 0.03, "all methods": {"on_each_member's_sign": {"agree": 4, "disagree": 0}, "on_each_pair's_order": {"agree": 6, "disagree": 0}}, "RPBE against r²SCAN+rVV10": {"on_each_member's_sign": {"agree": 4, "disagree": 0}, "on_each_pair's_order": {"agree": 6, "disagree": 0}, "mean_difference": -0.0725, "mean_absolute_difference_as_percent_of_the_mean_size": 11.5, "mean_absolute_difference_in_changes_between_members_as_percent_of_their_mean_size": 7.0}, "rev-vdW-DF2 against r²SCAN+rVV10": {"on_each_member's_sign": {"agree": 4, "disagree": 0}, "on_each_pair's_order": {"agree": 6, "disagree": 0}, "mean_difference": -0.055, "mean_absolute_difference_as_percent_of_the_mean_size": 8.7, "mean_absolute_difference_in_changes_between_members_as_percent_of_their_mean_size": 6.6}, "HSE06 against r²SCAN+rVV10": {"on_each_member's_sign": {"agree": 4, "disagree": 0}, "on_each_pair's_order": {"agree": 6, "disagree": 0}, "mean_difference": 0.065, "mean_absolute_difference_as_percent_of_the_mean_size": 10.3, "mean_absolute_difference_in_changes_between_members_as_percent_of_their_mean_size": 7.4}}}, {"quantity": "the energy to take off SiX(g), in eV", "methods_and_checks": ["r²SCAN+rVV10. Each value is one local removal from the lowest structure that a search found, with ligands from within 5 Å. What stays behind was only relaxed, so a value is an upper bound, and can jump by several eV between members with the atom that was within reach and how well its hole heals. All the methods share those structures, so their agreement doesn't make such a jump a trend in etching. None has been checked against a measurement. RPBE, rev-vdW-DF2 and HSE06 are single points on the r²SCAN+rVV10 structures and lattice, and of those only rev-vdW-DF2 has dispersion. The cell keeps the untreated lattice, so a modified layer can be strained. Energies have no zero-point, thermal or spin–orbit terms, and none is a barrier."], "members": [{"member": "F", "note": "Bonds cut: 1 Si–F, 3 C–Si and 1 Si–H. It had none of its 1 ligand, and took 1 from other atoms.", "r²SCAN+rVV10": 8.52, "RPBE": 7.23, "rev-vdW-DF2": 8.04, "HSE06": 8.17}, {"member": "Cl", "note": "Bonds cut: 3 C–Si, 1 Si–H and 1 Si–Cl. It had none of its 1 ligand, and took 1 from other atoms.", "r²SCAN+rVV10": 8.43, "RPBE": 6.76, "rev-vdW-DF2": 7.94, "HSE06": 8.04}, {"member": "Br", "note": "Bonds cut: 3 C–Si, 1 Si–H and 1 Si–Br. It had none of its 1 ligand, and took 1 from other atoms.", "r²SCAN+rVV10": 7.7, "RPBE": 6.01, "rev-vdW-DF2": 7.34, "HSE06": 7.21}, {"member": "I", "note": "Bonds cut: 3 C–Si, 1 Si–H and 1 Si–I. It had none of its 1 ligand, and took 1 from other atoms.", "r²SCAN+rVV10": 6.74, "RPBE": 5.01, "rev-vdW-DF2": 6.46, "HSE06": 6.3}], "agreement": {"margin": 0.03, "all methods": {"on_each_member's_sign": {"agree": 4, "disagree": 0}, "on_each_pair's_order": {"agree": 6, "disagree": 0}}, "RPBE against r²SCAN+rVV10": {"on_each_member's_sign": {"agree": 4, "disagree": 0}, "on_each_pair's_order": {"agree": 6, "disagree": 0}, "mean_difference": -1.59, "mean_absolute_difference_as_percent_of_the_mean_size": 20.3, "mean_absolute_difference_in_changes_between_members_as_percent_of_their_mean_size": 22.1}, "rev-vdW-DF2 against r²SCAN+rVV10": {"on_each_member's_sign": {"agree": 4, "disagree": 0}, "on_each_pair's_order": {"agree": 6, "disagree": 0}, "mean_difference": -0.403, "mean_absolute_difference_as_percent_of_the_mean_size": 5.1, "mean_absolute_difference_in_changes_between_members_as_percent_of_their_mean_size": 12.4}, "HSE06 against r²SCAN+rVV10": {"on_each_member's_sign": {"agree": 4, "disagree": 0}, "on_each_pair's_order": {"agree": 6, "disagree": 0}, "mean_difference": -0.418, "mean_absolute_difference_as_percent_of_the_mean_size": 5.3, "mean_absolute_difference_in_changes_between_members_as_percent_of_their_mean_size": 7.7}}}, {"quantity": "the energy to take off SiX₄(g), in eV", "methods_and_checks": ["r²SCAN+rVV10. Each value is one local removal from the lowest structure that a search found, with ligands from within 5 Å. What stays behind was only relaxed, so a value is an upper bound, and can jump by several eV between members with the atom that was within reach and how well its hole heals. All the methods share those structures, so their agreement doesn't make such a jump a trend in etching. None has been checked against a measurement. RPBE, rev-vdW-DF2 and HSE06 are single points on the r²SCAN+rVV10 structures and lattice, and of those only rev-vdW-DF2 has dispersion. The cell keeps the untreated lattice, so a modified layer can be strained. Energies have no zero-point, thermal or spin–orbit terms, and none is a barrier."], "members": [{"member": "F", "note": "Bonds cut: 4 Si–F, 3 C–Si and 1 Si–H. It had none of its 4 ligands, and took 4 from other atoms.", "r²SCAN+rVV10": 9.35, "RPBE": 7.86, "rev-vdW-DF2": 8.97, "HSE06": 8.82}, {"member": "Cl", "note": "Bonds cut: 3 C–Si, 1 Si–H and 4 Si–Cl. It had none of its 4 ligands, and took 4 from other atoms.", "r²SCAN+rVV10": 9.27, "RPBE": 6.85, "rev-vdW-DF2": 9.0, "HSE06": 8.38}, {"member": "Br", "note": "Bonds cut: 3 C–Si, 1 Si–H and 4 Si–Br. It had none of its 4 ligands, and took 4 from other atoms.", "r²SCAN+rVV10": 8.75, "RPBE": 6.03, "rev-vdW-DF2": 8.48, "HSE06": 7.74}, {"member": "I", "note": "Bonds cut: 3 C–Si, 1 Si–H and 4 Si–I. It had none of its 4 ligands, and took 4 from other atoms.", "r²SCAN+rVV10": 7.44, "RPBE": 4.37, "rev-vdW-DF2": 7.29, "HSE06": 6.29}], "agreement": {"margin": 0.03, "all methods": {"on_each_member's_sign": {"agree": 4, "disagree": 0}, "on_each_pair's_order": {"agree": 5, "disagree": 0, "too_close_to_tell": 1}}, "RPBE against r²SCAN+rVV10": {"on_each_member's_sign": {"agree": 4, "disagree": 0}, "on_each_pair's_order": {"agree": 6, "disagree": 0}, "mean_difference": -2.42, "mean_absolute_difference_as_percent_of_the_mean_size": 27.9, "mean_absolute_difference_in_changes_between_members_as_percent_of_their_mean_size": 80.6}, "rev-vdW-DF2 against r²SCAN+rVV10": {"on_each_member's_sign": {"agree": 4, "disagree": 0}, "on_each_pair's_order": {"agree": 5, "disagree": 0, "too_close_to_tell": 1}, "mean_difference": -0.267, "mean_absolute_difference_as_percent_of_the_mean_size": 3.1, "mean_absolute_difference_in_changes_between_members_as_percent_of_their_mean_size": 11.0}, "HSE06 against r²SCAN+rVV10": {"on_each_member's_sign": {"agree": 4, "disagree": 0}, "on_each_pair's_order": {"agree": 6, "disagree": 0}, "mean_difference": -0.895, "mean_absolute_difference_as_percent_of_the_mean_size": 10.3, "mean_absolute_difference_in_changes_between_members_as_percent_of_their_mean_size": 31.7}}}, {"quantity": "the energy to take off CX₄(g), in eV", "methods_and_checks": ["r²SCAN+rVV10. Each value is one local removal from the lowest structure that a search found, with ligands from within 5 Å. What stays behind was only relaxed, so a value is an upper bound, and can jump by several eV between members with the atom that was within reach and how well its hole heals. All the methods share those structures, so their agreement doesn't make such a jump a trend in etching. None has been checked against a measurement. RPBE, rev-vdW-DF2 and HSE06 are single points on the r²SCAN+rVV10 structures and lattice, and of those only rev-vdW-DF2 has dispersion. The cell keeps the untreated lattice, so a modified layer can be strained. Energies have no zero-point, thermal or spin–orbit terms, and none is a barrier."], "members": [{"member": "F", "note": "Bonds cut: 4 Si–F and 4 C–Si. It had none of its 4 ligands, and took 4 from other atoms.", "r²SCAN+rVV10": 16.53, "RPBE": 14.28, "rev-vdW-DF2": 15.58, "HSE06": 15.71}, {"member": "Cl", "note": "Bonds cut: 4 C–Si and 4 Si–Cl. It had none of its 4 ligands, and took 4 from other atoms.", "r²SCAN+rVV10": 15.53, "RPBE": 12.41, "rev-vdW-DF2": 14.46, "HSE06": 14.51}, {"member": "Br", "note": "Bonds cut: 4 C–Si and 4 Si–Br. It had none of its 4 ligands, and took 4 from other atoms.", "r²SCAN+rVV10": 14.72, "RPBE": 11.35, "rev-vdW-DF2": 13.66, "HSE06": 13.66}, {"member": "I", "note": "Bonds cut: 4 C–Si and 4 Si–I. It had none of its 4 ligands, and took 4 from other atoms.", "r²SCAN+rVV10": 12.61, "RPBE": 8.99, "rev-vdW-DF2": 11.71, "HSE06": 11.49}], "agreement": {"margin": 0.03, "all methods": {"on_each_member's_sign": {"agree": 4, "disagree": 0}, "on_each_pair's_order": {"agree": 6, "disagree": 0}}, "RPBE against r²SCAN+rVV10": {"on_each_member's_sign": {"agree": 4, "disagree": 0}, "on_each_pair's_order": {"agree": 6, "disagree": 0}, "mean_difference": -3.09, "mean_absolute_difference_as_percent_of_the_mean_size": 20.8, "mean_absolute_difference_in_changes_between_members_as_percent_of_their_mean_size": 34.7}, "rev-vdW-DF2 against r²SCAN+rVV10": {"on_each_member's_sign": {"agree": 4, "disagree": 0}, "on_each_pair's_order": {"agree": 6, "disagree": 0}, "mean_difference": -0.995, "mean_absolute_difference_as_percent_of_the_mean_size": 6.7, "mean_absolute_difference_in_changes_between_members_as_percent_of_their_mean_size": 4.9}, "HSE06 against r²SCAN+rVV10": {"on_each_member's_sign": {"agree": 4, "disagree": 0}, "on_each_pair's_order": {"agree": 6, "disagree": 0}, "mean_difference": -1.0, "mean_absolute_difference_as_percent_of_the_mean_size": 6.8, "mean_absolute_difference_in_changes_between_members_as_percent_of_their_mean_size": 7.5}}}]}